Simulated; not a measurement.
{"formula": "SbAsO4", "space_group": "P2_1/c", "property": "spin–orbit splittings at the band edges", "method": {"name": "r²SCAN with spin–orbit coupling", "program": "dft", "known_error": "In our tests on 11 semiconductors with no atom heavier than tellurium, r²SCAN's split-off energies were typically 5% under the measured ones (in Carrier and Wei, arXiv:cond-mat/0403409), while its gaps are usually too narrow, and its spin splittings have had only one test against measurement (Sakano et al., arXiv:1205.3005)."}, "notes": ["The bands, and so the gap, were made self-consistent with spin–orbit coupling, with no atom moved.", "The crystal has an inversion, which with time reversal keeps every level twofold, so no band's spins are split.", "Coordinates of k are in the reciprocal axes of the conventional cell.", "The remaining notes are on the crystal's structure and ground state.", "The gap in r²SCAN is typically 20 to 30% too narrow, by our tests."], "structure": {"cell": {"a": 6.752, "b": 7.432, "c": 8.122, "beta": 124.78}, "sites": [["Sb", "4e", 0.1761, 0.0916, 0.2933], ["As", "4e", 0.3126, 0.6738, 0.2096], ["O", "4e", 0.1433, 0.6329, 0.6229], ["O", "4e", 0.1434, 0.5236, 0.2366], ["O", "4e", 0.3317, 0.597, 0.0188], ["O", "4e", 0.4035, 0.2044, 0.1038]], "relaxed_in": "r²SCAN", "starting_structure": "a guess, made by putting other elements into another crystal's structure, and relaxing or resizing it with learned potentials"}, "values": {"r²SCAN_gap_without_the_coupling_eV": 3.4, "r²SCAN_gap_with_the_coupling_eV": 3.37, "valence_top_at": "near k = (0.04, 0, 0.12)", "conduction_bottom_at": "near k = (0.48, 0.5, 0)", "valence_spin_splitting_meV": 0, "valence_spin_splitting_coefficient_α_eV_Å": 0, "conduction_spin_splitting_meV": 0, "conduction_spin_splitting_coefficient_α_eV_Å": 0}, "ground_state": {"method": "r²SCAN", "program": "dft", "energy_above_hull_meV_per_atom": 74, "magnetic_order": "none"}, "notes_on_the_results": {"notes": ["Without the coupling, neither edge is a threefold level that lies clear of the other bands, so no split-off energy is given.", "The remaining notes are on the crystal's structure and ground state.", "Another structure of this formula, a measured one (COD 9011214) in space group P2_1/m, whose strongest bonds, judged by their lengths, form layers, lies 54 meV per atom below the crystal."]}, "run_times": {"this_property": ["r²SCAN+SOC single point with band energies (24 atoms, 36 k-points, with a search for the band edges over many further k-points): 22 s on 16 vCPUs (AMD EPYC)."]}}